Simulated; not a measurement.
{"formula": "Cs2SrCrCl6", "space_group": "I4/mmm", "property": "effective masses", "method": {"name": "r²SCAN+U+rVV10 without spin–orbit coupling or phonons, as the bare bands' conductivity masses, averaged over each edge's carriers at 300 K", "program": "The DFT code and BoltzTraP2 26.3.1", "known_error": "We have no test on magnets, whose masses depend strongly on the functional and the U."}, "notes": ["A carrier's mass is the harmonic mean over directions.", "The distance to the next band is the least at one k-point, among the states within 0.1 eV of the edge.", "The moments are held in their order, which a real crystal may have lost at 300 K. Another order, even of nearly the same energy, can halve or double a heavy mass.", "Values are capped at 50 mₑ. A heavier mass is only rough, and the interpolation's noise can make it far too light.", "These masses can depend strongly on the U, and with the same U two codes differed by a quarter in one of our tests. Real carriers in such a crystal may hop as small polarons, which are left out.", "The remaining notes are on the crystal's structure and ground state.", "In our tests on five chlorides and bromides, the gap in r²SCAN with a U was up to 1.5 eV too narrow.", "r²SCAN+U+rVV10 can choose the wrong magnetic order, or give one to a crystal that really has none.", "With a U, an order of the d orbitals can distort a crystal far more than it really does."], "caution": "Some of these results are doubtful; see the notes after them.", "structure": {"cell": {"a": 7.395, "c": 11.06}, "sites": [["Cs", "4d", 0, 0.5, 0.25], ["Sr", "2a", 0, 0, 0], ["Cr", "2b", 0, 0, 0.5], ["Cl", "4e", 0, 0, 0.2532], ["Cl", "8h", 0.2697, 0.2697, 0]], "relaxed_in": "r²SCAN+U+rVV10 (U = 1 eV on Cr)", "starting_structure": "a calculated one from the Alexandria database"}, "values": {"electron_mass_mₑ": 1.9, "electron_masses_by_direction_mₑ": {"in the ab plane": 1.3, "along c": "over 50"}, "electron_density_of_states_mass_mₑ": 4.3, "effective_density_of_conduction_states_at_300_K_per_cm3": 2.2e+20, "distance_to_the_next_conduction_band_of_its_spin_eV": 2.03, "hole_mass_mₑ": 2.3, "hole_masses_by_direction_mₑ": {"in the ab plane": 16, "along c": 0.87}, "hole_density_of_states_mass_mₑ": 5.0, "effective_density_of_valence_states_at_300_K_per_cm3": 2.8e+20, "distance_to_the_next_valence_band_of_its_spin_eV": 1.07}, "ground_state": {"method": "r²SCAN+U+rVV10", "program": "dft", "energy_above_hull_meV_per_atom": 27, "magnetic_order": "antiferromagnetic"}, "notes_on_the_results": {"notes": ["Electrons: 1.29 mₑ in the ab plane and 7500 along c, with a harmonic mean of 1.94. Their density-of-states mass, with all bands and valleys, is 4.29 mₑ. At the edge's own wavevector, the next band of its spin lies 2.09 eV higher. Among the states within 0.1 eV of the edge, that vertical distance falls to about 2.03 eV.", "The gap of these bands, 1.37 eV, is well under HSE06's, 3.07, but HSE06 can overstate the gaps of such compounds, so either may be the nearer.", "The magnetic cell is twice as large as the crystal's primitive cell. That folds the bands, so the next band can be the same one, brought from another wavevector.", "The remaining notes are on the crystal's structure and ground state.", "The crystal's relaxation began in space group Fm-3m with 10 atoms in the primitive cell, and didn't keep that symmetry.", "The spins lie 7.4 Å or more apart and hardly couple, so they would be paramagnetic at all but the lowest temperatures."]}, "run_times": {"this_property": ["r²SCAN+U+rVV10 single point with band energies, 6 runs (20 atoms, 64 k-points, spin-polarised): from 13 s (bands at 26 k-points) to 2.0 min (bands at 320 k-points) on 16 vCPUs, summing to 6.8 min.", "BoltzTraP2, band interpolation and Boltzmann transport (20 atoms, 4 bands, 411 irreducible k-points): 3 s on 4 vCPUs (AMD EPYC).", "Together these used 1.8 vCPU-hours."]}}